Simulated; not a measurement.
{"formula": "ThS", "space_group": "Fm-3m", "property": "the formation energy and the cohesive energy", "method": {"name": "the RPA on formation and cohesion, starting from the crystal as relaxed in r²SCAN", "program": "VASP 6.6.1", "as_run": ["VASP calculated the energy by the RPA, with exact exchange, on r²SCAN's orbitals, for the structure that r²SCAN relaxed, and moved no atom."], "by_quantity": ["formation energy: RPA"], "in_general": "Exact exchange plus correlation in the random-phase approximation (RPA), on r²SCAN's orbitals, for the relaxed crystal, its elements and most free atoms, without vibrations. It takes metals and magnets. In our tests it missed 41 measured formation enthalpies by 0.05 eV per atom on average, and r²SCAN by 0.07. Twelve light insulators' cohesive energies were 0.1 to 0.4 eV per atom below the measurements in Goldzak et al. (2022). VASP gives the exchange and correlation energies. In a second check, our DFT code repeats them for the crystal and most elements, but no free atom. Our own scripts combine and extrapolate runs with several cutoffs, k-meshes, boxes and frozen cores.", "caveats": ["The error is judged from the changes with the k-mesh and from tests against a second program. It leaves out the RPA's own error.", "The RPA's orbitals, r²SCAN's and not PBEsol's, were chosen here partly because they matched measured energies and volumes slightly better, in tests that may have included this crystal."]}, "notes": ["VASP calculated the energy by the RPA, with exact exchange, on r²SCAN's orbitals, for the structure that r²SCAN relaxed, and moved no atom.", "The error is judged from the changes with the k-mesh and from tests against a second program. It leaves out the RPA's own error. The calculations went as far as 216 k-points for ThS, with reduced cutoffs on the finest mesh."], "caution": "Some of these results are doubtful; see the notes after them.", "structure": {"cell": {"a": 5.723}, "sites": [["Th", "4a", 0, 0, 0], ["S", "4b", 0.5, 0.5, 0.5]], "relaxed_in": "r²SCAN", "starting_structure": "a measured one from the Crystallography Open Database"}, "values": {"formation_energy_by_the_RPA_in_eV_per_atom": -1.77, "cohesive_energy_by_the_RPA_in_eV_per_atom": null}, "notes_on_the_results": {"notes": ["Formation energy by the RPA: −1.77 ± 0.31 eV per atom, from fcc Th (space group Fm-3m) and orthorhombic S₈ (space group Fddd), whose energies were found beforehand. VASP has no atomic dataset made for an actinide's empty states, spin–orbit coupling is left out, and the error has a rough allowance for both. In our tests VASP's RPA missed the measured formation enthalpies of seven relaxed compounds of Th, U, Np and Pu by 0.20 eV per atom on average, mostly by binding them too weakly, and r²SCAN by 0.07. That form of S is over our size limit for this set-up of the RPA, so its energy is taken as that of rhombohedral S₆ (space group R-3), less the 40 meV per atom by which r²SCAN+rVV10 puts that above it. Solid Th and S are as r²SCAN+rVV10 relaxed them.", "r²SCAN itself gives a formation energy of −2.041 eV per atom.", "There is no cohesive energy by the RPA, since this set-up has no energy for a free atom of Th. r²SCAN itself gives a cohesive energy of 6.49 eV per atom."], "on_the_method": {"caveats": ["VASP has no atomic dataset made for an actinide's empty states, spin–orbit coupling is left out, and the error has a rough allowance for both. In our tests VASP's RPA missed the measured formation enthalpies of seven relaxed compounds of Th, U, Np and Pu by 0.20 eV per atom on average, mostly by binding them too weakly, and r²SCAN by 0.07. That form of S is over our size limit for this set-up of the RPA, so its energy is taken as that of rhombohedral S₆ (space group R-3), less the 40 meV per atom by which r²SCAN+rVV10 puts that above it."], "uncertainty_of_the_calculation": {"formation energy": "0.31 eV per atom"}}}, "run_times": {"this_calculation": ["Choice of k-meshes: 1 s on 4 vCPUs (Intel Xeon).", "VASP, r²SCAN ground state (2 atoms, 18×18×18 k-mesh): 50 s on 16 vCPUs (AMD EPYC).", "VASP, RPA@r²SCAN total energy with its ground state (2 atoms, 32 k-points, 460 eV cutoff, all bands, 307 eV response cutoff): 3.9 min on 16 vCPUs (AMD EPYC).", "VASP, RPA@r²SCAN total energy at reduced cutoffs with its ground state, 3 runs (2 atoms, 380 eV cutoff, bands to 171 eV, 116 eV response cutoff): from 60 s (32 k-points) to 2.2 min (6×6×6 k-mesh) on 16 vCPUs, summing to 4.4 min.", "Together these used 2.4 vCPU-hours."]}}